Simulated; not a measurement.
{"formula": "TlHgGaF6", "space_group": "P312", "property": "point defect", "of": {"defect": "O on F's site"}, "method": {"name": "r²SCAN supercell at one k-point, searched from several starting structures in PBEsol, corrected for its size, and set against HSE06's band edges", "program": "VASP 6.6.1, with our DFT code for the band edges and the permittivity, and pydefect 0.10.1 for the correction", "known_error": "Twenty-four acceptors' levels were 0.26 eV from measured ones on average, and mostly too deep; formation energies were 0.5 eV off for Schottky and Frenkel pairs, nearly all in halides, and a like calculation of neutral oxygen vacancies was 0.8 eV off."}, "notes": ["Charges from +1 to −1 were calculated, in a supercell of 54 atoms whose images lie 9.9 Å apart. There, at one mean-value k-point, away from Γ, VASP relaxed ten defect structures with PBEsol, and then, with r²SCAN, the best at each charge that the defect held. A relaxation stops, often at its first step in the second functional, once it is predicted to gain under 4 meV more in the first or 8 meV in the second, and that gain is counted. One that runs out of steps may have up to 50 meV left. The size correction (after Kumagai and Oba) uses a static permittivity of 8.3 to 15.1 by axis.", "The band edges are HSE06's, by our DFT code, 3.9 eV apart. Aligned by the mean electrostatic potential, HSE06's valence-band top lies 0.43 eV below r²SCAN's, and its conduction-band bottom 0.48 eV above r²SCAN's, whose gap is 2.99 eV with the supercell's settings. These values leave out spin–orbit coupling, which narrows the ground state's gap by 0.03 eV. Unless it is said below, a deep level stays put while those edges move, so its depth changes by that edge's shift.", "Only the nearest neighbours are listed, so longer bonds may be left out.", "The remaining notes are on the crystal's structure and ground state.", "Without spin–orbit coupling, the gap in r²SCAN of a halide of Tl or Pb is typically about 10% too narrow."], "caution": "Some of these results are doubtful; see the notes after them.", "structure": {"cell": {"a": 5.726, "c": 5.65}, "sites": [["Tl", "1a", 0, 0, 0], ["Hg", "1d", "1/3", "2/3", 0.5], ["Ga", "1f", "2/3", "1/3", 0.5], ["F", "6l", 0.4016, 0.0525, 0.6914]], "relaxed_in": "r²SCAN", "starting_structure": "a calculated one from the Alexandria database"}, "values": {"stable_charges": null, "transition_levels": null, "formation_energy_with_fermi_level_at_valence_band_top_eV": null, "formation_energy_with_fermi_level_in_mid_gap_eV": null}, "ground_state": {"method": "r²SCAN", "program": "our DFT code", "energy_above_hull_meV_per_atom": 36, "magnetic_order": "none"}, "notes_on_the_results": {"notes": ["The defect's levels aren't settled, since at a charge of +1 the whole cell rearranged. Started from the same rearrangement, the perfect supercell gains nothing that matters in PBEsol, so the rearrangement is the defect's own, and reaches too far for this cell.", "The study goes on without counting those runs of the defect, so none of the numbers below is settled. As the Fermi level rises through the gap, the defect's charge goes from 0 to −1. (0/−1) lies 2.22 eV above the valence-band top and 1.67 eV below the conduction-band bottom: its hole traps itself on a single O (one with 1 Ga, 1 Hg and 1 Tl neighbours). That comes from the closed shell's own orbital, counted from the band edge, which avoids the self-interaction that spreads such a carrier. This level moves with that edge, so HSE06's shift is no part of its depth. A missing state could only deepen the acceptor level.", "At a charge of −1, it has 1 Ga at 1.87 Å, 1 Hg at 2.04 Å and 1 Tl at 2.46 Å, where F had 1 Ga at 1.90 Å and 1 Hg at 2.31 Å. At a charge of 0 the defect has the trapped hole. 86% of its orbital is on one O, with 7% on one Hg nearby. The O's bond to Ga, of 1.87 Å, lengthens by 0.10 Å, its bond to Hg, of 2.04 Å, lengthens by 0.03 Å, and its bond to Tl, of 2.46 Å, lengthens by 0.49 Å.", "Formation energy, not settled: 1.39 eV with the Fermi level in mid-gap (1.39 eV at the valence-band top and −0.28 eV at the conduction-band bottom), under the conditions of growth that favour the defect most, with chemical potentials, counted from the elements at 0 K, of −1.10 eV for O and −2.13 eV for F, in equilibrium with O₂ gas at 1000 K and 1 bar, solid HgF₂ from the Materials Project and solid HgF from the Materials Project. Where the energy is below zero, the defect would form until it had moved the Fermi level. These energies put the crystal 36 meV per atom above its competing phases of other formulas, so it is taken as level with them, which narrows the chemical potentials' range or fixes them.", "At a charge of 0 the defect can capture an electron from the conduction-band bottom, which frees 1.67 eV. Its luminescence isn't settled, since its levels aren't, so these numbers are only for information. The atoms then move, by 7.7 amu^½ Å in mass-weighted distance, and give 1.29 eV to phonons, so the emission peaks at 0.38 eV. Of that relaxation, 0.55 eV is the correction for the cell's size, mostly for the ions' polarisation beyond it. The motion and its forces are only those within the cell. By the forces that set off that motion, the phonons' mean energy is 34 meV, and so the Huang–Rhys factor is 39. That makes the band 0.49 eV wide at half its height in the cold, and 0.65 eV at 300 K. The two states' parabolas cross 0.03 eV up, which is the classical barrier to capture without light. Any error in HSE06's gap passes into these energies.", "At a charge of +1 at least one starting structure didn't settle, or rearranged the whole cell, and is left out.", "These further numbers aren't settled. Another state at a charge of +1 isn't counted, since the whole cell rearranged. If it is counted, then by r²SCAN's own states, at +1, 0 and −1, without the trapped one, (+1/−1) lies 1.53 eV above the valence-band top."]}, "run_times": {"this_property": ["Our DFT code, r²SCAN single point (9 atoms, 7×7×7 k-mesh): 8 s on 4 vCPUs (AMD EPYC).", "Our DFT code, HSE06 single point with band energies (9 atoms, 4×4×4 k-mesh, bands at 1 k-point): 15 s on 16 vCPUs (AMD EPYC).", "Our DFT code, r²SCAN single point with band energies (9 atoms, 5×5×5 k-mesh, bands at 4 k-points): 5 s on 4 vCPUs (AMD EPYC).", "Our DFT code, r²SCAN DFPT Γ-point phonons, permittivity and Born charges with their ground state (9 atoms, 4×4×4 k-mesh, further k-points of its own for the field's response): 11 s on 16 vCPUs (AMD EPYC).", "pydefect, finite-size charge corrections, 17 runs: 1 to 3 s each on 4 vCPUs (AMD EPYC), summing to 34 s.", "Its runs, timed or not, include those on the perfect crystal, and any on an element, but not those behind its hull of competing phases."]}}